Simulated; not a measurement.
{"formula": "Ta5N6", "space_group": "P6_3/mcm", "property": "dilute substitutional solute", "of": {"solute": "Sb"}, "method": {"name": "r²SCAN supercell, relaxed in a fixed cell and corrected for its strain", "program": "dft", "known_error": "In pure non-magnetic metals, plain r²SCAN missed 22 measured heats of solution by 0.13 eV on average and up to 0.5, 32 changes of volume by 0.6 Å³ and up to 3.8, with transition metals' the worst, and 18 bindings with a vacancy by 0.07 eV and up to 0.2, and all three heats at saturation were 0.3 to 0.7 eV too high; no compound was checked."}, "notes": ["One atom of Sb took the place of one of Ta or N in a supercell of 88 atoms that repeats every 10.4 Å, and the atoms were relaxed in the fixed cell. Each of three unlike sites was calculated.", "An element's sites are numbered in the order in which the structure lists them.", "The values leave out spin–orbit coupling."], "structure": {"cell": {"a": 5.185, "c": 10.421}, "sites": [["Ta", "4d", "1/3", "2/3", 0], ["Ta", "6g", 0.3241, 0, 0.25], ["N", "12k", 0.3414, 0, 0.6214]], "relaxed_in": "r²SCAN", "starting_structure": "a measured one from the Crystallography Open Database"}, "values": {"replaces": "Ta", "site": ["Ta", "4d", "1/3", "2/3", 0], "heat_of_solution_from_its_element_eV": 4.34, "chemical_potential_of_the_replaced_atom_for_that_heat_from_its_element_eV": -1.7, "heat_of_solution_at_saturation_eV": 4.34, "change_of_volume_Å3_per_solute_atom": 6.1}, "ground_state": {"method": "r²SCAN", "program": "dft", "energy_above_hull_meV_per_atom": 18, "magnetic_order": "none"}, "notes_on_the_results": {"notes": ["Its heat of solution on Ta1 is 4.34 eV, counted from rhombohedral Sb (space group R-3m). By these energies the host can't form from its gas at 1000 K and 1 bar, so that is in the growth that needs the least of it, with a chemical potential, counted from the element at 0 K, of −1.70 eV for Ta, in equilibrium with solid TaN from the Materials Project and solid Ta₃N₅ from the Materials Project. The heat would be 5.33 eV on Ta2 and 6.50 eV on N. None of the compounds of Sb that were calculated would form first in that growth, so the heat at saturation is the same. The higher the heat at saturation, the less dissolves.", "With the Sb on Ta1, relaxing moves the nearest atoms: 6 N by 0.05 Å outwards. The Sb stays on the site, and as nearest neighbours has 6 N at 2.18 Å. By the cell's stress and the host's bulk modulus, each atom of Sb would swell the crystal by 6.1 Å³, or 56% of a mean atom's volume. For the fixed cell's strain, 0.03 eV has been taken off its energy there. This state has no moments, and no run started with one on the solute.", "On Ta2 the Sb would change the volume by +7.5 Å³, and has 6 N at 2.28 to 2.53 Å. On N it would change the volume by +11.9 Å³, ends 1.54 Å off the site, and has 5 N at 2.40 to 2.79 Å and 4 Ta at 2.64 to 2.74 Å.", "No site between the atoms was calculated. Each cell was relaxed again after the Sb had been pushed 0.3 Å off its place, so that no symmetry could hold it. That gained no more than 0.02 eV. A lower form may still have been missed. Zero-point motion and the entropy of vibrations are left out."]}, "run_times": {"this_property": ["Choice of a supercell: 2 s on 16 vCPUs (Intel Xeon).", "r²SCAN single point (22 atoms, 864 k-points): 8 s on 16 vCPUs (AMD EPYC 9R45).", "r²SCAN single point, 2 runs (22 atoms, 864 k-points): 18 to 36 s each on 4 vCPUs.", "r²SCAN relaxation in a fixed cell, 9 runs (88 atoms, 3×3×3 k-mesh): from 56 s (5 steps) to 4.5 min (18 steps) on 16 vCPUs (AMD EPYC), summing to 18 min.", "r²SCAN single point, 6 runs (88 atoms): from 75 s (3×3×3 k-mesh, spin-polarised) to 4.5 min (6×6×6 k-mesh) on 16 vCPUs (AMD EPYC), summing to 15 min.", "Together these used 9.1 vCPU-hours.", "Its runs, timed or not, include those on the perfect crystal, but not any shared ones behind its elements' energies and its competing phases."]}}